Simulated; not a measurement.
{"material": "Sr on 3C-SiC(110)", "family": "contacts to silicon carbide", "design": {"semiconductor": "3C-SiC", "face": "(110)", "contact": "Sr"}, "name": "Sr on 3C-SiC(110)", "semiconductor": "3C-SiC", "semiconductor_face": "(110)", "contact": "Sr", "contact_structure": "fcc", "contact_space_group": "Fm-3m", "spin": "none, so any magnetic order is left out", "terminating_element": null, "segregated_element": null, "method": "Periodic cells of alternating semiconductor and contact, each with two interfaces and its own orientation of the contact, which takes the strain. The learned potential PET-MAD chose each cell's endings and arrangement. Our DFT code then relaxed all but the semiconductor's middle in r²SCAN (PAW, 480 eV). A barrier joins r²SCAN's Fermi level to the bulk's HSE06 band edges through the electrostatic potential in that middle, with spin–orbit coupling in the valence edge. It and the interface energy are means of the cell's two interfaces. The interface energy is against the bulk semiconductor and the strained contact, whose strain energy is the learned potential's, at the chemical potentials given, which are in the middle of any range that is left free, and against the pure element for any added atoms. That with no reservoir has each cell at the potentials that favour it least, of those that the two crystals allow. A relaxation has settled once its forces are under 0.12 eV/Å and the next step promises under 0.03 eV, or once they are under 0.35 eV/Å and two steps have gained under 0.03 eV.", "check_against_measurements": {"summary": "This method failed its comparison with measurements on such contacts. Against 8 published barriers of cleanly laid or reacted contacts on bare 6H-SiC, it was 0.39 eV off (root mean square), and 0.18 eV too high on average. Seven more, on oxygen-covered 3C-SiC, were 0.71 eV too low. Over all 15, the difference between two contacts was 0.51 eV off, which is worse than the 0.41 eV of predicting none, and had the right sign in only 12 of 23 pairs that differ by 0.2 eV or more. Most compounds, and interface energies, are unchecked. The calculated gaps are 0.11 to 0.14 eV under the measured ones in Hara's thesis (Kyoto University). So these values are this method's, and aren't known to be a real contact's.", "properties": {}}, "notes": ["every interface is clean and at 0 K; the search lets the outer 3 to 4 Å of each crystal mix, which for a reactive metal can take up most or all of the contact, as that may be only 11 Å thick", "the search is short and can miss the lowest arrangement, and the barriers have no image lowering or band bending", "the k-mesh is shifted to leave out the zone's centre, so states at a band's very edge aren't sampled; a negative barrier means that the Fermi level lies in the band, and its size is rough", "VASP supplied the band edges' small steps from the k-mesh to the true extrema, and the spin–orbit shift"], "electron_barrier_eV": 0.75, "hole_barrier_eV": 1.47, "hse06_band_gap_eV": 2.22, "interface_energy_J_per_m2": 1.4, "interface_energy_with_no_reservoir_J_per_m2": 1.64, "values_are": "means over the cells", "cells_without_a_result": 0, "barrier_standard_error_eV": 0.28, "barrier_standard_error_is": "from these cells' scatter", "chemical_potentials_against_the_elements_eV": {"Si": -0.36, "C": -0.36, "Sr": 0.0}, "cells": [{"contact_face": "(100)", "contact_strains_percent": [0.9, -4.8], "area_angstrom2": 53.6, "formula": "C48Si52Sr15", "electron_barrier_eV": 0.47, "hole_barrier_eV": 1.75, "interface_energy_J_per_m2": 1.36, "k_mesh": [6, 4, 1], "largest_force_eV_per_angstrom": 0.137, "relaxation_settled": true, "thickest_mixed_layer_angstrom": 0.0, "contact_atoms": 15, "contact_atoms_over_3.6_angstrom_from_the_semiconductors": 9, "structure_from_the_learned_potential": {"lattice_angstrom": [[-6.157, 0.0, 0.0], [-3.079, -8.707, 0.0], [1.521, -0.714, 34.854]], "species": ["Sr", "Sr", "Sr", "Si", "Si", "C", "C", "C", "Si", "Si", "C", "Si", "Si", "Si", "C", "C", "Si", "C", "C", "Si", "Si", "Si", "C", "Si", "C", "Si", "C", "Si", "C", "Si", "C", "Si", "C", "Si", "C", "Si", "C", "Si", "C", "Si", "C", "Si", "C", "Si", "C", "Si", "C", "Si", "C", "Si", "C", "Si", "C", "Si", "C", "Si", "C", "Si", "C", "Si", "C", "Si", "C", "Si", "C", "Si", "C", "Si", "C", "Si", "C", "Si", "C", "Si", "C", "Si", "C", "Si", "C", "Si", "C", "Si", "C", "Si", "C", "Si", "Si", "C", "C", "Si", "C", "C", "Si", "Si", "Si", "C", "Si", "Si", "C", "C", "C", "Si", "Si", "Sr", "Sr", "Sr", "Sr", "Sr", "Sr", "Sr", "Sr", "Sr", "Sr", "Sr", "Sr"], "cartesian_positions_angstrom": [[-6.163, -6.16, -11.58], [-6.164, -0.071, -10.846], [-3.086, -3.687, -10.712], [-6.159, -8.422, -9.818], [-6.162, -3.745, -9.776], [-3.079, -5.55, -8.615], [-3.08, -1.169, -8.55], [-6.157, -5.328, -8.534], [-4.67, -6.514, -8.477], [-7.645, -6.512, -8.477], [-6.158, -0.984, -8.419], [-4.758, -2.145, -8.401], [-1.401, -2.145, -8.4], [-3.078, -4.412, -7.019], [-4.651, -7.611, -6.933], [-7.663, -7.611, -6.934], [-3.079, -8.66, -6.933], [-4.606, -3.285, -6.918], [-1.552, -3.285, -6.917], [-3.079, -0.022, -6.922], [-6.157, -4.34, -6.908], [-7.691, -6.526, -5.384], [-6.157, -1.077, -5.393], [-4.623, -6.525, -5.384], [-3.079, -1.099, -5.389], [-4.618, -2.179, -5.382], [-6.157, -5.441, -5.388], [-1.54, -2.179, -5.381], [-3.078, -5.448, -5.415], [-6.157, -4.354, -3.848], [-7.696, -7.619, -3.848], [-3.079, -4.354, -3.848], [-4.618, -7.619, -3.848], [-3.079, 0.0, -3.848], [-4.618, -3.265, -3.848], [0.0, 0.0, -3.848], [-1.539, -3.265, -3.848], [-4.618, -2.177, -2.309], [-6.157, -5.442, -2.309], [-1.539, -2.177, -2.309], [-3.079, -5.442, -2.309], [-4.618, -6.531, -2.309], [-3.079, -1.088, -2.309], [-7.696, -6.531, -2.309], [-6.157, -1.088, -2.309], [-3.079, 0.0, -0.77], [-4.618, -3.265, -0.77], [0.0, 0.0, -0.77], [-1.539, -3.265, -0.77], [-3.079, -4.354, -0.77], [-4.618, -7.619, -0.77], [-6.157, -4.354, -0.77], [-7.696, -7.619, -0.77], [-4.618, -6.531, 0.77], [-3.079, -1.088, 0.77], [-7.696, -6.531, 0.77], [-6.157, -1.088, 0.77], [-1.539, -2.177, 0.77], [-3.079, -5.442, 0.77], [-4.618, -2.177, 0.77], [-6.157, -5.442, 0.77], [-3.079, -4.354, 2.309], [-4.618, -7.619, 2.309], [-6.157, -4.354, 2.309], [-7.696, -7.619, 2.309], [0.0, 0.0, 2.309], [-1.539, -3.265, 2.309], [-3.079, 0.0, 2.309], [-4.618, -3.265, 2.309], [-1.539, -2.177, 3.848], [-3.079, -5.442, 3.848], [-4.618, -2.177, 3.848], [-6.157, -5.442, 3.848], [-7.696, -6.531, 3.848], [-6.157, -1.088, 3.848], [-4.618, -6.531, 3.848], [-3.079, -1.088, 3.848], [0.0, -0.003, 5.383], [-1.539, -3.265, 5.387], [-3.079, -0.003, 5.382], [-4.618, -3.272, 5.415], [-6.162, -4.35, 5.385], [-7.696, -7.63, 5.387], [-3.073, -4.35, 5.385], [-4.618, -7.609, 5.392], [-1.539, -2.165, 6.909], [-7.696, -6.555, 6.921], [-3.091, -1.11, 6.917], [-6.145, -1.11, 6.918], [-4.618, -6.486, 6.934], [-6.19, -5.436, 6.934], [-3.045, -5.436, 6.933], [-4.618, -2.236, 7.02], [-6.02, -8.68, 8.401], [-3.216, -8.678, 8.403], [-4.619, -7.519, 8.418], [-3.026, -4.34, 8.476], [-6.211, -4.341, 8.479], [-1.54, -3.153, 8.535], [-7.698, -7.702, 8.548], [-4.619, -3.379, 8.617], [-1.543, -1.572, 9.777], [-7.697, -6.243, 9.809], [-4.626, -1.512, 10.711], [-4.621, -6.586, 10.839], [-1.549, -3.992, 11.586], [-1.548, -1.092, 14.22], [-7.704, -7.005, 14.186], [-4.626, -4.044, 14.479], [-4.634, -1.138, 17.45], [-4.634, -6.984, 17.435], [-1.554, -4.011, 17.435], [-1.562, -1.188, 20.715], [-7.718, -6.935, 20.397], [-4.641, -3.992, 20.621]]}, "structure_relaxed_in_r2scan": {"lattice_angstrom": [[-6.157, 0.0, 0.0], [-3.079, -8.707, 0.0], [1.589, -0.682, 34.763]], "species": ["Sr", "Sr", "Sr", "Si", "Si", "C", "C", "C", "Si", "Si", "C", "Si", "Si", "Si", "C", "C", "Si", "C", "C", "Si", "Si", "Si", "C", "Si", "C", "Si", "C", "Si", "C", "Si", "C", "Si", "C", "Si", "C", "Si", "C", "Si", "C", "Si", "C", "Si", "C", "Si", "C", "Si", "C", "Si", "C", "Si", "C", "Si", "C", "Si", "C", "Si", "C", "Si", "C", "Si", "C", "Si", "C", "Si", "C", "Si", "C", "Si", "C", "Si", "C", "Si", "C", "Si", "C", "Si", "C", "Si", "C", "Si", "C", "Si", "C", "Si", "C", "Si", "Si", "C", "C", "Si", "C", "C", "Si", "Si", "Si", "C", "Si", "Si", "C", "C", "C", "Si", "Si", "Sr", "Sr", "Sr", "Sr", "Sr", "Sr", "Sr", "Sr", "Sr", "Sr", "Sr", "Sr"], "cartesian_positions_angstrom": [[-6.155, -6.148, -11.553], [-6.158, -0.015, -10.861], [-3.082, -3.649, -10.716], [-6.156, -8.433, -9.817], [-6.159, -3.725, -9.746], [-3.077, -5.548, -8.618], [-3.078, -1.17, -8.553], [-6.157, -5.306, -8.524], [-4.678, -6.509, -8.488], [-7.634, -6.51, -8.489], [-6.158, -0.977, -8.43], [-4.754, -2.137, -8.412], [-1.403, -2.139, -8.412], [-3.078, -4.408, -7.025], [-4.656, -7.608, -6.939], [-7.658, -7.608, -6.939], [-3.078, -8.652, -6.945], [-4.6, -3.279, -6.919], [-1.556, -3.278, -6.918], [-3.079, -0.036, -6.923], [-6.158, -4.334, -6.907], [-7.688, -6.53, -5.393], [-6.157, -1.076, -5.398], [-4.626, -6.529, -5.392], [-3.078, -1.095, -5.379], [-4.612, -2.178, -5.384], [-6.158, -5.432, -5.383], [-1.545, -2.178, -5.384], [-3.078, -5.446, -5.419], [-6.157, -4.354, -3.848], [-7.696, -7.619, -3.848], [-3.079, -4.354, -3.848], [-4.618, -7.619, -3.848], [-3.079, 0.0, -3.848], [-4.618, -3.265, -3.848], [0.0, 0.0, -3.848], [-1.539, -3.265, -3.848], [-4.618, -2.177, -2.309], [-6.157, -5.442, -2.309], [-1.539, -2.177, -2.309], [-3.079, -5.442, -2.309], [-4.618, -6.531, -2.309], [-3.079, -1.088, -2.309], [-7.696, -6.531, -2.309], [-6.157, -1.088, -2.309], [-3.079, 0.0, -0.77], [-4.618, -3.265, -0.77], [0.0, 0.0, -0.77], [-1.539, -3.265, -0.77], [-3.079, -4.354, -0.77], [-4.618, -7.619, -0.77], [-6.157, -4.354, -0.77], [-7.696, -7.619, -0.77], [-4.618, -6.531, 0.77], [-3.079, -1.088, 0.77], [-7.696, -6.531, 0.77], [-6.157, -1.088, 0.77], [-1.539, -2.177, 0.77], [-3.079, -5.442, 0.77], [-4.618, -2.177, 0.77], [-6.157, -5.442, 0.77], [-3.079, -4.354, 2.309], [-4.618, -7.619, 2.309], [-6.157, -4.354, 2.309], [-7.696, -7.619, 2.309], [0.0, 0.0, 2.309], [-1.539, -3.265, 2.309], [-3.079, 0.0, 2.309], [-4.618, -3.265, 2.309], [-1.539, -2.177, 3.848], [-3.079, -5.442, 3.848], [-4.618, -2.177, 3.848], [-6.157, -5.442, 3.848], [-7.696, -6.531, 3.848], [-6.157, -1.088, 3.848], [-4.618, -6.531, 3.848], [-3.079, -1.088, 3.848], [0.006, -0.002, 5.385], [-1.541, -3.258, 5.382], [-3.086, -0.001, 5.384], [-4.619, -3.27, 5.419], [-6.166, -4.354, 5.393], [-7.698, -7.627, 5.378], [-3.072, -4.355, 5.393], [-4.618, -7.608, 5.398], [-1.542, -2.162, 6.908], [-7.698, -6.569, 6.923], [-3.097, -1.105, 6.918], [-6.143, -1.106, 6.92], [-4.62, -6.479, 6.947], [-6.197, -5.434, 6.939], [-3.043, -5.435, 6.938], [-4.619, -2.236, 7.028], [-6.025, -8.674, 8.414], [-3.22, -8.672, 8.413], [-4.623, -7.512, 8.433], [-3.02, -4.342, 8.494], [-6.219, -4.337, 8.491], [-1.543, -3.134, 8.524], [-7.7, -7.707, 8.551], [-4.618, -3.375, 8.621], [-1.552, -1.561, 9.754], [-7.702, -6.266, 9.819], [-4.629, -1.47, 10.726], [-4.622, -6.555, 10.869], [-1.534, -4.0, 11.566], [-1.55, -1.012, 14.147], [-7.686, -6.992, 14.197], [-4.655, -4.022, 14.468], [-4.635, -1.09, 17.408], [-4.634, -6.94, 17.434], [-1.506, -3.974, 17.377], [-1.516, -1.202, 20.691], [-7.664, -6.84, 20.352], [-4.624, -3.954, 20.588]]}}, {"contact_face": "(110)", "contact_strains_percent": [0.9, 0.9], "area_angstrom2": 53.6, "formula": "C51Si56Sr13", "electron_barrier_eV": 1.03, "hole_barrier_eV": 1.19, "interface_energy_J_per_m2": 1.43, "rough_electron_barriers_at_the_semiconductors_upper_and_lower_faces_from_the_field_in_its_middle_eV": [0.86, 1.2], "k_mesh": [4, 4, 1], "largest_force_eV_per_angstrom": 0.112, "relaxation_settled": true, "thickest_mixed_layer_angstrom": 1.4, "contact_atoms": 13, "contact_atoms_over_3.6_angstrom_from_the_semiconductors": 4, "structure_from_the_learned_potential": {"lattice_angstrom": [[6.157, 4.354, 0.0], [-6.157, 4.354, 0.0], [-2.832, 1.227, 33.761]], "species": ["Si", "Sr", "Sr", "Sr", "Si", "C", "C", "Si", "Si", "C", "Si", "Si", "Si", "Si", "C", "C", "C", "Si", "Si", "C", "C", "C", "C", "Si", "Si", "Si", "C", "Si", "C", "Si", "C", "Si", "C", "Si", "C", "Si", "C", "Si", "C", "Si", "C", "Si", "C", "Si", "C", "Si", "C", "Si", "C", "Si", "C", "Si", "C", "Si", "C", "Si", "C", "Si", "C", "Si", "C", "Si", "C", "Si", "C", "Si", "C", "Si", "C", "Si", "C", "Si", "C", "Si", "C", "Si", "C", "Si", "C", "Si", "C", "Si", "C", "Si", "C", "Si", "C", "Si", "C", "C", "Si", "Si", "C", "C", "Si", "Si", "C", "C", "Si", "C", "Si", "Si", "Si", "C", "C", "Si", "Si", "C", "Si", "Si", "Sr", "Sr", "Sr", "Sr", "Sr", "Sr", "Sr", "Sr", "Sr", "Sr"], "cartesian_positions_angstrom": [[3.078, 2.906, -12.192], [0.039, 2.359, -11.947], [-0.044, 6.724, -11.976], [-3.084, 4.195, -10.748], [3.073, 4.411, -10.188], [1.549, 5.52, -10.049], [-1.558, 1.16, -10.045], [0.088, 0.295, -9.815], [-0.102, 4.657, -9.824], [3.078, 3.165, -8.631], [1.451, 2.142, -8.49], [-1.452, 6.492, -8.492], [-1.599, 2.217, -8.503], [1.594, 6.572, -8.503], [0.031, 7.652, -8.458], [-0.035, 3.297, -8.466], [-3.08, 3.282, -8.402], [3.078, 4.318, -6.996], [-3.079, 4.358, -6.95], [1.545, 5.428, -6.95], [4.61, 5.427, -6.949], [-1.532, 5.454, -6.914], [1.532, 1.101, -6.915], [-0.004, 0.013, -6.909], [0.003, 4.366, -6.912], [1.554, 6.524, -5.403], [-0.007, 3.26, -5.383], [-1.539, 6.539, -5.387], [-3.078, 3.276, -5.377], [-1.554, 2.17, -5.403], [3.078, 3.268, -5.408], [1.538, 2.185, -5.387], [0.006, 7.614, -5.382], [-3.079, 4.354, -3.848], [1.539, 5.442, -3.848], [0.0, 0.0, -3.848], [-1.539, 5.442, -3.848], [0.0, 4.354, -3.848], [-1.539, 1.088, -3.848], [3.079, 4.354, -3.848], [1.539, 1.088, -3.848], [-1.539, 6.531, -2.309], [-3.079, 3.265, -2.309], [1.539, 2.177, -2.309], [0.0, 7.619, -2.309], [1.539, 6.531, -2.309], [0.0, 3.265, -2.309], [-1.539, 2.177, -2.309], [3.079, 3.265, -2.309], [-6.157, 4.354, -0.77], [-1.539, 5.442, -0.77], [3.079, 4.354, -0.77], [1.539, 1.088, -0.77], [-3.079, 4.354, -0.77], [1.539, 5.442, -0.77], [0.0, 4.354, -0.77], [-1.539, 1.088, -0.77], [1.539, 2.177, 0.77], [0.0, 7.619, 0.77], [-1.539, 2.177, 0.77], [3.079, 3.265, 0.77], [-1.539, 6.531, 0.77], [-3.079, 3.265, 0.77], [1.539, 6.531, 0.77], [0.0, 3.265, 0.77], [3.079, 4.354, 2.309], [1.539, 1.088, 2.309], [0.0, 4.354, 2.309], [-1.539, 1.088, 2.309], [-6.157, 4.354, 2.309], [-1.539, 5.442, 2.309], [-3.079, 4.354, 2.309], [1.539, 5.442, 2.309], [-1.539, 2.177, 3.848], [3.079, 3.265, 3.848], [1.539, 6.531, 3.848], [0.0, 3.265, 3.848], [1.539, 2.177, 3.848], [0.0, 7.619, 3.848], [-1.539, 6.531, 3.848], [-3.079, 3.265, 3.848], [-0.01, 4.346, 5.403], [-1.539, 1.09, 5.404], [-3.064, 4.349, 5.399], [1.534, 5.438, 5.386], [3.076, 4.359, 5.375], [-4.616, 5.434, 5.39], [0.0, 0.006, 5.382], [-1.535, 5.449, 5.382], [3.062, 3.258, 6.884], [1.552, 6.549, 6.905], [1.534, 2.171, 6.925], [0.01, 7.628, 6.921], [-3.067, 3.256, 6.953], [-1.544, 6.527, 6.947], [-1.547, 2.146, 6.974], [-0.006, 3.24, 6.98], [-1.554, 5.466, 8.414], [2.97, 4.296, 8.425], [1.524, 5.494, 8.449], [-0.048, 4.442, 8.457], [-6.089, 4.308, 8.476], [-3.02, 4.384, 8.501], [1.58, 1.122, 8.502], [4.582, 5.308, 8.546], [2.068, 2.498, 9.818], [1.505, 6.692, 9.947], [-3.104, 3.363, 10.068], [-1.804, 1.991, 10.124], [0.028, 3.39, 10.635], [-1.334, 6.121, 10.866], [0.744, 0.482, 11.446], [2.425, 4.301, 12.33], [-2.409, 3.288, 12.846], [0.049, 6.449, 15.069], [0.472, 1.994, 15.219], [3.34, 4.352, 17.076], [-2.84, 4.21, 17.195], [0.234, 6.351, 19.46], [0.265, 2.17, 19.289]]}, "structure_relaxed_in_r2scan": {"lattice_angstrom": [[6.157, 4.354, 0.0], [-6.157, 4.354, 0.0], [-2.862, 1.181, 33.808]], "species": ["Si", "Sr", "Sr", "Sr", "Si", "C", "C", "Si", "Si", "C", "Si", "Si", "Si", "Si", "C", "C", "C", "Si", "Si", "C", "C", "C", "C", "Si", "Si", "Si", "C", "Si", "C", "Si", "C", "Si", "C", "Si", "C", "Si", "C", "Si", "C", "Si", "C", "Si", "C", "Si", "C", "Si", "C", "Si", "C", "Si", "C", "Si", "C", "Si", "C", "Si", "C", "Si", "C", "Si", "C", "Si", "C", "Si", "C", "Si", "C", "Si", "C", "Si", "C", "Si", "C", "Si", "C", "Si", "C", "Si", "C", "Si", "C", "Si", "C", "Si", "C", "Si", "C", "Si", "C", "C", "Si", "Si", "C", "C", "Si", "Si", "C", "C", "Si", "C", "Si", "Si", "Si", "C", "C", "Si", "Si", "C", "Si", "Si", "Sr", "Sr", "Sr", "Sr", "Sr", "Sr", "Sr", "Sr", "Sr", "Sr"], "cartesian_positions_angstrom": [[3.087, 3.011, -12.154], [0.075, 2.322, -11.939], [-0.049, 6.683, -11.96], [-3.08, 3.973, -10.771], [3.078, 4.449, -10.15], [1.54, 5.535, -10.047], [-1.544, 1.183, -10.046], [0.096, 0.313, -9.794], [-0.102, 4.679, -9.786], [3.076, 3.181, -8.636], [1.457, 2.159, -8.48], [-1.464, 6.515, -8.476], [-1.592, 2.213, -8.487], [1.584, 6.568, -8.486], [0.028, 7.665, -8.465], [-0.035, 3.311, -8.47], [-3.082, 3.27, -8.386], [3.075, 4.33, -6.982], [-3.081, 4.364, -6.943], [1.536, 5.43, -6.945], [4.615, 5.43, -6.947], [-1.537, 5.459, -6.911], [1.533, 1.106, -6.913], [-0.001, 0.015, -6.901], [-0.004, 4.367, -6.902], [1.557, 6.526, -5.397], [-0.011, 3.256, -5.383], [-1.54, 6.538, -5.384], [-3.079, 3.282, -5.378], [-1.56, 2.171, -5.398], [3.077, 3.268, -5.408], [1.538, 2.184, -5.385], [0.008, 7.611, -5.382], [-3.079, 4.354, -3.848], [1.539, 5.442, -3.848], [0.0, 0.0, -3.848], [-1.539, 5.442, -3.848], [0.0, 4.354, -3.848], [-1.539, 1.088, -3.848], [3.079, 4.354, -3.848], [1.539, 1.088, -3.848], [-1.539, 6.531, -2.309], [-3.079, 3.265, -2.309], [1.539, 2.177, -2.309], [0.0, 7.619, -2.309], [1.539, 6.531, -2.309], [0.0, 3.265, -2.309], [-1.539, 2.177, -2.309], [3.079, 3.265, -2.309], [-6.157, 4.354, -0.77], [-1.539, 5.442, -0.77], [3.079, 4.354, -0.77], [1.539, 1.088, -0.77], [-3.079, 4.354, -0.77], [1.539, 5.442, -0.77], [0.0, 4.354, -0.77], [-1.539, 1.088, -0.77], [1.539, 2.177, 0.77], [0.0, 7.619, 0.77], [-1.539, 2.177, 0.77], [3.079, 3.265, 0.77], [-1.539, 6.531, 0.77], [-3.079, 3.265, 0.77], [1.539, 6.531, 0.77], [0.0, 3.265, 0.77], [3.079, 4.354, 2.309], [1.539, 1.088, 2.309], [0.0, 4.354, 2.309], [-1.539, 1.088, 2.309], [-6.157, 4.354, 2.309], [-1.539, 5.442, 2.309], [-3.079, 4.354, 2.309], [1.539, 5.442, 2.309], [-1.539, 2.177, 3.848], [3.079, 3.265, 3.848], [1.539, 6.531, 3.848], [0.0, 3.265, 3.848], [1.539, 2.177, 3.848], [0.0, 7.619, 3.848], [-1.539, 6.531, 3.848], [-3.079, 3.265, 3.848], [-0.011, 4.351, 5.398], [-1.539, 1.09, 5.401], [-3.066, 4.351, 5.397], [1.531, 5.443, 5.388], [3.073, 4.363, 5.369], [-4.616, 5.434, 5.388], [0.001, 0.007, 5.38], [-1.537, 5.452, 5.384], [3.056, 3.264, 6.878], [1.543, 6.556, 6.906], [1.533, 2.169, 6.919], [0.011, 7.64, 6.916], [-3.072, 3.258, 6.947], [-1.544, 6.544, 6.938], [-1.548, 2.15, 6.968], [-0.006, 3.242, 6.968], [-1.556, 5.469, 8.404], [2.973, 4.306, 8.428], [1.516, 5.504, 8.451], [-0.047, 4.447, 8.447], [-6.094, 4.322, 8.475], [-3.017, 4.376, 8.501], [1.591, 1.127, 8.506], [4.58, 5.319, 8.545], [2.081, 2.481, 9.816], [1.513, 6.695, 9.95], [-3.097, 3.363, 10.078], [-1.807, 1.963, 10.144], [0.035, 3.369, 10.583], [-1.309, 6.09, 10.845], [0.777, 0.464, 11.463], [2.384, 4.241, 12.288], [-2.383, 3.23, 12.795], [0.005, 6.461, 15.035], [0.541, 1.998, 15.312], [3.344, 4.408, 17.137], [-2.805, 4.233, 17.275], [0.231, 6.379, 19.493], [0.292, 2.212, 19.393]]}}], "notes_on_the_results": {"notes": ["the search could add or remove atoms at the chemical potentials given, as if from a reservoir, and the interface energy includes what that gained; had the two crystals been their only source, with pure elements left over, the same cells would give 1.64 J/m², or less if those elements reacted in turn"]}, "run_times": ["structure search with the learned potential PET-MAD, 2 runs (115 to 120 atoms): 597 to 608 s each on 16 vCPUs (AMD EPYC).", "r²SCAN relaxation in our DFT code, 2 runs (115 to 120 atoms): 79 to 82 s each on 16 vCPUs (AMD EPYC).", "r²SCAN single point in our DFT code (115 atoms): 184 s on 16 vCPUs (AMD EPYC).", "r²SCAN single point in our DFT code (120 atoms): 54 s on 16 vCPUs (AMD EPYC)."]}